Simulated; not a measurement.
{"subject": "Diffusion of one Nb adatom at a close-packed step of Ni(100)", "series": ["Adatoms at a close-packed step of Ni(100), in which the adatom changes", "Nb adatoms at a close-packed step of metals' fcc (100) faces, in which the substrate's metal changes"], "substrate": "The cell has Ni₈₀ and one adatom, in 10.05 × 11.51 Å at 84°, and is 23.3 Å high. It was cut from the fcc crystal (a = 3.554 Å in RPBE), with close-packed rows along x, and its lowest 40 atoms are held. The slab is the vicinal (9 1 1) face, whose straight steps have no kinks and lie only four or five rows apart. In RPBE the slab's moments of over 0.3 μB are all parallel. The clean slab was relaxed in each semilocal method, also from one random shake, which found nothing lower by over 0.02 eV. No other reconstruction was tried, whatever the real face does.", "method": {"RPBE": "Plane-wave PAW in the DFT code, with a cutoff of 420 eV (the middle of a smooth one), 3 × 3 k-points centred on Γ, Gaussian smearing of 0.15 eV extrapolated to zero, and a dipole correction. Spin is collinear, with a free moment. Each site and saddle is converged to 0.03 eV/Å on DFT's own forces, and each saddle's DFT curvature along its path is negative or nearly zero, unless a doubt says otherwise. Forces had an SCF tolerance of 1e-6 eV an atom, which is looser than the default. Each energy had the default, and the program's search for lower electronic states. In a magnetic slab that search keeps the order of the slab's moments.", "r²SCAN+rVV10": "Converged in the same way at its own lattice constant (-2.5%), with a cutoff of 510 eV. Its points began at RPBE's, and it had no search of its own for other sites or paths.", "search": "The learned potential PET-OMat-S v1.0.0, corrected to this case's 33 RPBE points, proposed the structures. From 18 unlike places it found 4 sites and traced 6 paths between sites, and 1 exchange with one surface atom, of which DFT followed the lowest if it came within about 0.6 eV of the hops. Every energy here is DFT's, but which sites a saddle joins, and the stability of each point in other directions, rest on that corrected potential.", "left_out": "The energies have no zero-point or thermal part, and no spin–orbit coupling. The cell is neutral, and the surface has no defects but those named."}, "known_errors": ["Against 5 measured barriers along steps, r²SCAN+rVV10's median error is 35% (0.27 eV), and against 10 measured Ehrlich–Schwoebel barriers it is 0.15 eV (120% of their mean size), with 0.68 eV the worst. PBEsol's are 39% and 136%, and RPBE's 30% and 98%. Always guessing the median measured value would err by 18% and 0.05 eV (44%), so both miss our marks. It was noticed afterwards that one measured descent probably counts from a trap at the step's brink. Counted so, r²SCAN+rVV10's median error falls to 0.10 eV (85%), which still misses. Real steps have kinks, at which descent can be easier. On flat faces, mostly of metals, r²SCAN+rVV10's barriers have a median error of 26% against 87 measurements, which misses our mark of 20%.", "Against 26 measured adsorption energies of metal atoms, nearly all on metals, r²SCAN+rVV10's median error is 26% (0.53 eV; always guessing the measured median gives 15%), and it binds too strongly in 21. That misses our mark of 10%.", "A harder search from other starts, begun on another potential, was made for 7 random cases of this sort (1 slower one had not ended, and may do worse). It changed none of 27 barriers by over 0.03 eV, and 1 more had a value in only one of the searches. Rearranged structures are only met by chance, and it met one over 0.1 eV below the usual search's lowest in none of those cases.", "In 4 random cases at steps, one more layer with a finer k-mesh and more vacuum changed barriers by a mean of 0.02 eV (4% of their mean size) and at most 0.05 eV, and adsorption energies by a mean of 0.01 eV (1% or less of their mean size) and at most 0.01 eV. It changed one case's Ehrlich–Schwoebel barriers by more, from +0.09 to -0.06 eV by a hop, and from -0.07 to -0.16 by exchange. Wider terraces weren't tried. "], "meanings": "An adsorption energy is from the clean slab and the free atom, and is negative where the atom binds. The terrace's hop runs along the step, between the first and second rows behind the edge's own. A barrier for descending counts from the lowest site at the brink, or from the terrace's if the brink has none. An Ehrlich–Schwoebel barrier is the descent's saddle less that of the terrace's hop. In an exchange the adatom takes the place of an atom of the edge, and pushes it out to the step's foot. Exchange on the terrace and along the foot isn't covered, though on some (100) faces it is the terrace's easier move.", "doubts": ["Some of these results are doubtful; see the notes after them."], "energies_eV": {"barrier for hopping on the terrace": {"RPBE": 0.941, "r²SCAN+rVV10": 0.872}, "barrier for hopping along the step's foot": {"RPBE": 0.45, "r²SCAN+rVV10": 0.449}, "barrier for descending by a hop": {"RPBE": 1.672, "r²SCAN+rVV10": 1.665}, "Ehrlich–Schwoebel barrier, by a hop": {"RPBE": 0.93, "r²SCAN+rVV10": 1.135}, "barrier for descending by exchange": {"RPBE": 0.393, "r²SCAN+rVV10": 0.538}, "Ehrlich–Schwoebel barrier, by exchange": {"RPBE": -0.349, "r²SCAN+rVV10": 0.008}, "energy at the step's foot, from the terrace": {"RPBE": -0.539, "r²SCAN+rVV10": -0.478}, "adsorption energy at the step's foot": {"RPBE": -6.216, "r²SCAN+rVV10": -6.434}, "adsorption energy in the rearranged structure": {"RPBE": -6.584}}, "rates_per_second": {"about": "At 25, 100, 250 and 400 °C, for crossing one copy of that saddle from the site that its barrier counts from, by transition-state theory with no tunnelling or recrossing. Every method takes RPBE's prefactors, which treat the adatom alone, on a held slab, as a quantum harmonic oscillator. The prefactors haven't been checked against measurements, and an error of 0.1 eV in a barrier changes a rate 49-fold at 25 °C and 5.6-fold at 400 °C.", "hopping on the terrace": {"prefactor": "2.9e12, 2.9e12, 2.9e12, 2.9e12 (from vibrations of 3.9, 4.0 and 6.0 THz at the site, and 5.2 and 6.1 THz across the saddle)", "RPBE": "3.6e-4, 5.7e-1, 2.5e3, 2.6e5", "r²SCAN+rVV10": "5.3e-3, 4.9e0, 1.2e4, 8.7e5"}, "hopping along the step's foot": {"prefactor": "3.2e12, 3.2e12, 3.2e12, 3.2e12 (from vibrations of 3.3, 3.9 and 5.7 THz at the site, and 3.8 and 6.1 THz across the saddle)", "RPBE": "8.0e4, 2.7e6, 1.5e8, 1.4e9", "r²SCAN+rVV10": "8.3e4, 2.8e6, 1.5e8, 1.4e9"}, "descending by a hop": {"prefactor": "3.6e12, 3.6e12, 3.6e12, 3.6e12 (from vibrations of 3.8, 3.8 and 5.9 THz at the site, and 4.7 and 5.2 THz across the saddle)", "RPBE": "2.0e-16, 9.4e-11, 2.8e-4, 1.1e0", "r²SCAN+rVV10": "2.6e-16, 1.2e-10, 3.3e-4, 1.2e0"}, "descending by exchange": {"prefactor": "2.9e12, 2.9e12, 2.9e12, 2.9e12 (assumed to be that for hopping on the terrace, so these rates may be tenfold off or more)", "RPBE": "6.7e5, 1.4e7, 4.8e8, 3.3e9", "r²SCAN+rVV10": "2.4e3, 1.6e5, 1.9e7, 2.7e8"}}, "sites_and_saddles_in_RPBE": {"terrace site": {"nearest_neighbours_A": "2 Ni at 2.32, 2 Ni at 2.33", "distance_beyond_the_edge's_row_A": -3.72, "height_over_the_edge's_row_A": 1.57, "most_displaced_atom_of_the_slab": "Ni, by 0.10 Å", "adatom's_Bader_charge_e": 0.83, "adatom's_Hirshfeld_moment_muB_along_the_top_layer's": -0.33, "change_in_the_work_function_eV": -0.7, "atoms_around_the_adatom_A": "Nb 0.00 0.00 0.00; Ni -1.29 1.49 -1.23; Ni 1.29 1.49 -1.23; Ni -1.29 -1.06 -1.62; Ni 1.29 -1.06 -1.62; Ni 0.00 0.49 -3.18; Ni 0.00 -2.00 -3.58; Ni -2.52 0.49 -3.21; Ni 2.52 0.49 -3.21; Ni 0.00 2.98 -2.84"}, "saddle on the terrace": {"energy_over_the_terrace_site_eV": 0.941, "nearest_neighbours_A": "2 Ni at 2.17", "distance_beyond_the_edge's_row_A": -3.7, "height_over_the_edge's_row_A": 1.52, "most_displaced_atom_of_the_slab": "Ni, by 0.31 Å", "adatom's_Bader_charge_e": 0.85, "adatom's_Hirshfeld_moment_muB_along_the_top_layer's": -0.48, "change_in_the_work_function_eV": -0.64, "adatom's_rough_share_of_the_motion_along_the_path": 0.92, "atoms_around_the_adatom_A": "Nb 0.00 0.00 0.00; Ni 0.00 -1.26 -1.77; Ni 0.00 1.75 -1.29; Ni 2.43 1.41 -1.18; Ni -2.44 1.42 -1.18; Ni -2.43 -1.02 -1.55; Ni 2.44 -1.03 -1.56; Ni -1.25 0.47 -3.13; Ni 1.25 0.47 -3.13; Ni 0.00 -3.60 -2.06; Ni 0.00 4.05 -0.94"}, "site at the brink": {"energy_over_the_terrace_site_eV": 0.2, "nearest_neighbours_A": "2 Ni at 2.32, 2 Ni at 2.34", "distance_beyond_the_edge's_row_A": -1.23, "height_over_the_edge's_row_A": 1.56, "most_displaced_atom_of_the_slab": "Ni, by 0.11 Å", "adatom's_Bader_charge_e": 0.8, "adatom's_Hirshfeld_moment_muB_along_the_top_layer's": -0.36, "change_in_the_work_function_eV": -0.73, "atoms_around_the_adatom_A": "Nb 0.00 0.00 0.00; Ni 1.30 -1.05 -1.61; Ni -1.30 -1.05 -1.61; Ni 1.28 1.47 -1.30; Ni -1.28 1.47 -1.30; Ni 0.00 0.50 -3.19; Ni 0.00 -1.98 -3.58; Ni 0.00 3.05 -2.75; Ni -2.52 0.52 -3.21; Ni 2.52 0.52 -3.21"}, "saddle of the descent by a hop": {"energy_over_the_terrace_site_eV": 1.871, "nearest_neighbours_A": "2 Ni at 2.17", "distance_beyond_the_edge's_row_A": 0.58, "height_over_the_edge's_row_A": 1.5, "most_displaced_atom_of_the_slab": "Ni, by 0.19 Å", "adatom's_Bader_charge_e": 0.72, "adatom's_Hirshfeld_moment_muB_along_the_top_layer's": -1.23, "change_in_the_work_function_eV": -0.82, "adatom's_rough_share_of_the_motion_along_the_path": 0.76, "atoms_around_the_adatom_A": "Nb 0.00 0.00 0.00; Ni -1.44 -0.35 -1.59; Ni 1.44 -0.35 -1.59; Ni 0.00 1.25 -2.84; Ni 1.26 -2.78 -1.88; Ni -1.26 -2.78 -1.88; Ni 0.00 -1.29 -3.41; Ni -2.55 1.25 -2.98; Ni 2.55 1.25 -2.98; Ni 3.81 -0.33 -1.58; Ni -3.81 -0.33 -1.58"}, "saddle of the descent by exchange": {"energy_over_the_terrace_site_eV": 0.592, "nearest_neighbours_A": "2 Ni at 2.24, 1 Ni at 2.36, 1 Ni at 2.45", "distance_beyond_the_edge's_row_A": -1.01, "height_over_the_edge's_row_A": 1.15, "most_displaced_atom_of_the_slab": "Ni, by 0.87 Å", "adatom's_Bader_charge_e": 0.88, "adatom's_Hirshfeld_moment_muB_along_the_top_layer's": -0.28, "change_in_the_work_function_eV": -0.51, "adatom's_rough_share_of_the_motion_along_the_path": 0.38, "atoms_around_the_adatom_A": "Nb 0.00 0.00 0.00; Ni -0.92 -1.57 -1.30; Ni -0.84 1.98 -0.64; Ni 1.78 1.25 -0.90; Ni 1.70 -1.28 -1.22; Ni 0.42 0.23 -2.72; Ni -2.00 0.24 -2.73; Ni -3.22 1.23 -0.93; Ni 0.51 2.76 -2.45; Ni -3.33 -1.25 -1.30; Ni 0.47 -2.27 -3.21; Ni 2.98 0.24 -2.81"}, "site at the step's foot": {"energy_over_the_terrace_site_eV": -0.539, "nearest_neighbours_A": "2 Ni at 2.37, 2 Ni at 2.41, 1 Ni at 2.47", "distance_beyond_the_edge's_row_A": 2.52, "height_over_the_edge's_row_A": -0.06, "most_displaced_atom_of_the_slab": "Ni, by 0.09 Å", "adatom's_Bader_charge_e": 0.92, "adatom's_Hirshfeld_moment_muB_along_the_top_layer's": -0.35, "change_in_the_work_function_eV": -0.39, "atoms_around_the_adatom_A": "Nb 0.00 0.00 0.00; Ni -1.31 -0.93 -1.74; Ni 1.31 -0.94 -1.74; Ni 1.27 1.54 -1.34; Ni -1.27 1.54 -1.34; Ni 0.00 -2.45 -0.29; Ni 0.00 0.56 -3.31; Ni -2.51 -2.50 -0.30; Ni 2.51 -2.50 -0.30; Ni 0.00 -1.92 -3.74"}, "saddle along the step's foot": {"energy_over_the_terrace_site_eV": -0.089, "nearest_neighbours_A": "1 Ni at 2.24, 1 Ni at 2.40, 2 Ni at 2.43", "distance_beyond_the_edge's_row_A": 2.16, "height_over_the_edge's_row_A": 0.15, "most_displaced_atom_of_the_slab": "Ni, by 0.29 Å", "adatom's_Bader_charge_e": 0.9, "adatom's_Hirshfeld_moment_muB_along_the_top_layer's": -0.36, "change_in_the_work_function_eV": -0.36, "adatom's_rough_share_of_the_motion_along_the_path": 0.81, "atoms_around_the_adatom_A": "Nb 0.00 0.00 0.00; Ni -0.01 -0.60 -2.16; Ni -0.01 1.87 -1.50; Ni 1.25 -2.04 -0.41; Ni -1.26 -2.04 -0.42; Ni 2.48 -0.48 -1.81; Ni -2.49 -0.48 -1.81; Ni 2.48 1.95 -1.54; Ni -2.50 1.95 -1.54; Ni 1.28 0.97 -3.50; Ni -1.29 0.97 -3.50; Ni -0.01 -3.08 -2.34"}, "rearranged structure": {"energy_over_the_terrace_site_eV": -0.907, "nearest_neighbours_A": "3 Ni at 2.52, 1 Ni at 2.53, 2 Ni at 2.58, 2 Ni at 2.59", "distance_beyond_the_edge's_row_A": -2.46, "height_over_the_edge's_row_A": 0.22, "most_displaced_atom_of_the_slab": "Ni, by 2.52 Å, with its neighbours 1 Ni at 2.37, 1 Ni at 2.38, 2 Ni at 2.43, 1 Ni at 2.48 Å", "adatom's_Bader_charge_e": 1.03, "adatom's_Hirshfeld_moment_muB_along_the_top_layer's": -0.42, "change_in_the_work_function_eV": -0.17, "atoms_around_the_adatom_A": "Nb 0.00 0.00 0.00; Ni 0.00 2.51 0.19; Ni -2.51 0.02 -0.16; Ni 2.51 0.01 -0.16; Ni 0.00 -2.47 -0.53; Ni -1.25 -0.96 -2.05; Ni 1.25 -0.96 -2.05; Ni 1.25 1.52 -1.68; Ni -1.25 1.52 -1.68; Ni 2.50 2.45 0.20; Ni -2.50 2.45 0.20; Ni -2.50 -2.43 -0.53; Ni 2.50 -2.44 -0.53; Ni 0.00 0.57 -3.62"}}, "clean_surface": {"work_function_eV": {"RPBE": 4.63, "r²SCAN+rVV10": 4.88}, "largest_Hirshfeld_moment_of_an_atom_muB": {"RPBE": 0.78, "r²SCAN+rVV10": 0.92}}, "free_atom": {"moment_muB": {"RPBE": 5.0, "r²SCAN+rVV10": 5.0}}, "notes_on_the_results": {"doubts": ["The search met a structure in which the atom has gone beneath the surface, or displaced or reacted with its atoms, and which is 0.37 eV lower in RPBE. So any barriers are those of a metastable adatom, and the barrier to that structure, which wasn't calculated, may be lower."]}, "run_times": ["r²SCAN+rVV10 relaxation of a bulk metal in the DFT code (1 atoms): 9 s on 8 vCPUs (AMD EPYC).", "r²SCAN+rVV10 relaxation of a clean slab (80 atoms): 1,338 s on 16 vCPUs (Intel Xeon).", "RPBE relaxation of a bulk metal in the DFT code (1 atoms): 8 s on 8 vCPUs (AMD EPYC).", "RPBE relaxation of a clean slab, 2 runs (80 atoms): 109 to 387 s each on 16 vCPUs (Intel Xeon 6975P-C).", "search for sites and paths on the learned potential PET-OMat-S v1.0.0 (81 atoms): 161 s on 8 vCPUs (Intel Xeon).", "RPBE single points that steer the search in the DFT code, 6 runs (81 atoms): 22 to 34 s each on one H100.", "search for sites and paths on the learned potential PET-OMat-S v1.0.0, corrected to the DFT points so far, 3 runs (81 atoms): 159 to 252 s each on 8 vCPUs (AMD EPYC, Intel Xeon).", "RPBE points that settle a minimum, and its search for lower states, in the DFT code, 4 runs (81 atoms): 36 to 45 s each on one H100.", "RPBE points that settle a saddle, and its search for lower states, in the DFT code, 4 runs (81 atoms): 36 to 52 s each on one H100.", "RPBE single point of a clean slab, with the search for lower states, in the DFT code (80 atoms): 491 s on 16 vCPUs (AMD EPYC 9755).", "RPBE states of a free atom in the DFT code (1 atoms): 17 s on 8 vCPUs (AMD EPYC).", "RPBE single points for the adatom's vibrations in the DFT code, 6 runs (81 atoms): 31 to 43 s each on one H100.", "r²SCAN+rVV10 single point of a clean slab, with the search for lower states, in the DFT code (80 atoms): 1,713 s on 16 vCPUs (Intel Xeon).", "r²SCAN+rVV10 states of a free atom in the DFT code (1 atoms): 89 s on 8 vCPUs (AMD EPYC).", "r²SCAN+rVV10 points that settle a minimum, and its search for lower states, in the DFT code, 3 runs (81 atoms): 67 to 82 s each on one H100.", "r²SCAN+rVV10 points that settle a saddle, and its search for lower states, in the DFT code, 4 runs (81 atoms): 77 to 229 s each on one H100."]}